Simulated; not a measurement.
{"formula": "Zr3Pd2PtIn3", "space_group": "P-62m", "property": "surface energy and work function", "of": {"face": "(1 0 -1 0)", "termination": "half a plane of ZrPtIn, with In at 1.75 Å beneath it as cut"}, "method": {"name": "r²SCAN on a slab", "program": "dft", "known_error": "In our r²SCAN tests, work functions were 0.2 eV too low on average and up to 0.7 (37 faces of 16 crystals), and five elements' mean surface energies within 21% of measurement; compounds' are untested."}, "notes": ["The surface stress is rough: in our test on one face of a metal, it went from 0.8 to 1.9 N/m with the mesh and the thickness.", "The cut leaves half of one plane on each side, and a face that ends in a whole plane can have very different values.", "The slab is bare and stoichiometric. A learned potential (PET-OMat) chose its cut and starting positions, from which r²SCAN relaxed it. A reconstruction may have been missed, and no other thickness was tried.", "The values leave out spin–orbit coupling."], "structure": {"cell": {"a": 7.465, "c": 3.648}, "sites": [["Zr", "3f", 0.3937, 0, 0], ["Pd", "2d", "1/3", "2/3", 0.5], ["Pt", "1a", 0, 0, 0], ["In", "3g", 0.7288, 0, 0.5]], "relaxed_in": "r²SCAN", "starting_structure": "a calculated one from the Open Quantum Materials Database", "slab": {"atoms": 36, "thickness_A": 12.9, "surface_cell": {"a": 3.65, "b": 14.93, "gamma": 90.0}}}, "values": {"surface_energy_J_per_m2": 1.72, "work_function_eV": 4.14, "tensile_surface_stress_averaged_over_directions_N_per_m": 1.6, "outer_atoms_move_out_from_slab_middle_A": {"Zr": -0.39, "In": 0.41, "Pt": -0.28}}, "ground_state": {"method": "r²SCAN", "program": "dft", "energy_above_hull_meV_per_atom": 40, "magnetic_order": "none"}, "notes_on_the_results": {"notes": ["The cut breaks 14.7 Zr–In (3.18 Å), 7.3 Pt–In (2.72 Å), 7.3 Zr–Pd (2.93 Å), 7.3 Zr–Pt (2.94 Å) and 3.7 Pd–In (2.75 Å) bonds per nm², for the two new faces together.", "Another cut of this face gives 1.72 J/m², as the mean of its two sides."]}, "run_times": {"this_property": ["The learned potential PET-OMat, first guess at the structure, which DFT may not use (9 atoms): 13 s on 4 vCPUs (AMD EPYC).", "The learned potential PET-OMat, screening and relaxations of candidate slabs, 3 runs (at most 112 atoms): from 49 s (1 face) to 4.0 min (10 faces) on 16 vCPUs (AMD EPYC), summing to 5.8 min.", "r²SCAN relaxation in a fixed cell, 6 runs (cell with vacuum): from 21 s (18 atoms, 50 k-points, 6 steps) to 6.9 min (72 atoms, 15 k-points, 6 steps) on 16 vCPUs, summing to 12 min.", "r²SCAN single point, 9 runs: from 20 s (18 atoms, 120 k-points, cell with vacuum) to 6.5 min (72 atoms, 28 k-points, cell with vacuum) on 16 vCPUs, summing to 21 min.", "r²SCAN single point, 3 runs (9 atoms): from 3.9 min (1,225 k-points) to 4.0 min (1,320 k-points) on 4 vCPUs (Intel Xeon), summing to 12 min.", "Together these used 11 vCPU-hours.", "These runs were for 6 cuts of its faces together."]}}